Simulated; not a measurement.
{"formula": "CsAgMoCl6", "space_group": "P312", "property": "refractive index and optical absorption", "method": {"name": "r²SCAN+U+rVV10 by independent particles, moved to HSE06's gap, without excitons, local fields, phonons or spin–orbit coupling", "program": "dft", "known_error": "We have no test on magnets, and in our tests on 54 other crystals with direct gaps over 1.2 eV, it missed the refractive index measured below the gap by 3% on average."}, "notes": ["The onsets share the error of HSE06's gap. In our one test on a magnet of a 4d or 5d metal HSE06's gap was about 2 eV wider than the measured one, and in 44 magnetic insulators of 3d metals it missed by 0.7 eV on average.", "The remaining notes are on the crystal's structure and ground state.", "r²SCAN+U+rVV10 can choose the wrong magnetic order, or give one to a crystal that really has none."], "caution": "Some of these results are doubtful; see the notes after them.", "structure": {"cell": {"a": 6.689, "c": 7.595}, "sites": [["Cs", "1a", 0, 0, 0], ["Ag", "1d", "1/3", "2/3", 0.5], ["Mo", "1f", "2/3", "1/3", 0.5], ["Cl", "6l", 0.3792, 0.0354, 0.6839]], "relaxed_in": "r²SCAN+U+rVV10 (U = 2.7 eV on Mo)", "starting_structure": "a calculated one from the Alexandria database"}, "values": {"refractive_index_at_long_wavelengths": 1.93, "electronic_permittivity": 3.73, "refractive_index_at_589_nm": 1.87, "refractive_index_at_589_nm_by_polarisation": {"across c": 1.89, "along c": 1.81}, "birefringence_at_long_wavelengths": 0.244, "birefringence_at_589_nm": 0.076, "abbe_number": null, "onset_of_direct_absorption_at_1_per_μm_eV": 1.3, "onset_above_band_gap_eV": 0.13, "onset_of_direct_absorption_at_10_per_μm_eV": 1.55, "direct_absorption_at_589_nm_per_μm": 0.36, "efficiency_of_an_ideal_solar_cell_0.5_μm_thick_by_direct_absorption_percent": 21.4}, "ground_state": {"method": "r²SCAN+U+rVV10", "program": "dft", "energy_above_hull_meV_per_atom": 92, "magnetic_order": "ferromagnetic", "kind_of_order_is_decided_in_this_method": false}, "notes_on_the_results": {"notes": ["Every transition is moved up by 1.01 eV, which makes the least direct gap 1.30 eV, as in HSE06. The band gap in HSE06 is 1.17 eV, and without phonons nothing is absorbed between the two.", "The transition across r²SCAN+U+rVV10's least direct gap, at Γ, is weak: its Kane energy 2|p|²/m is 0.13 eV, as a mean over polarisations (0.20 across c and 0.00 along c). That is summed over the 2 transitions within about 0.03 eV of the lowest. No transition at that point up to 3.0 eV higher has a mean Kane energy of 1 eV.", "Some polarisation reaches 1 per μm at 1.30 eV, but from 1.80 to 2.11 eV none does, and only at 2.74 eV do they all. By axis, it is first reached at 1.30 eV across c and 2.72 eV along c. In between, the strongest absorption falls back to 0.00 per μm, at 2.02 eV.", "Up to 8 eV, the mean ε₂, smoothed by 0.1 eV, has 8 peaks, of which the lowest in energy and the most prominent are 2.9 at 1.6 eV, 2.7 at 6.3 eV, 3.1 at 7.0 eV and 3.6 at 7.8 eV.", "Light of 589 nm lies above the direct gap, so the index there is the real part of a complex one, which we haven't tested and which can change fast with the wavelength. The mean index rises by 0.1441 from 656 to 486 nm, for an Abbe number of 6.1, which doesn't count, since the crystal absorbs at or near those wavelengths.", "Sunlight (AM1.5G) offers 41.4 mA/cm² above the band gap of 1.17 eV, of which a film 500 nm thick on a mirror, with no reflection at its front, absorbs 26.9 by direct transitions. With only the radiative loss of a perfect absorber with that gap, a film's efficiency would be 21.4%. That is as uncertain as the absorption near the edge.", "The shift exceeds the gap that it corrects, so the strength of the absorption near the edge is uncertain. Where that absorption is strong, the index is uncertain too, even at long wavelengths. In a magnet one shift for all transitions is crude, and those within an ion's own shell, which colour many such crystals, are missing.", "A weaker band lies below the main absorption, and the onset at 1 per μm may be either's.", "The remaining notes are on the crystal's structure and ground state.", "The magnetic order is undecided, since the lowest states are too close to rank with confidence.", "The gap in r²SCAN+U+rVV10 may be too narrow, but a U on Mo or W can also open a gap in a crystal that is really a metal."]}, "run_times": {"this_property": ["HSE06 single point with band energies (9 atoms, 3×3×3 k-mesh, bands at 5 k-points, spin-polarised): 59 s on 16 vCPUs (Intel Xeon).", "r²SCAN+U+rVV10 single point with independent-particle optics (9 atoms, 150 k-points, 75-point k-mesh for the optics, 100 bands, k·p interpolation between the k-points, spin-polarised): 1.9 min on 4 vCPUs (Intel Xeon).", "r²SCAN+U+rVV10 single point with independent-particle optics (9 atoms, 150 k-points, 1 k-point for the optics, 18 empty bands, spin-polarised): 2.0 min on 4 vCPUs (Intel Xeon).", "Together these used 32 vCPU-minutes."]}}